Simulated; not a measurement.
{"material": "amorphous SiO₂/largely crystalline HfO₂ with an oxide layer of Ra", "family": "dipole layers between amorphous silica and largely crystalline hafnia", "design": {"dopant": "Ra", "codopant": null, "share": 50}, "added_cations_1e14_per_cm2": {"Ra": 7.26}, "method": "Learned potentials made this structure. NEP89 quenched the two films, and PET-MAD relaxed them, and then, with every mass set to 25 u, melted the middle of the stack at 5000 K, held it at 3200 K for 4.5 ps, cooled it to 1400 K in 9 ps and then to 100 K, and relaxed it. r²SCAN at 500 eV (PAW, Γ point, dipole correction) then relaxed it for up to 12 steps, towards 0.12 eV/Å. Atoms tagged 0 stayed where the potentials put them, and those tagged 2 moved as one body. The undoped stacks' and crystalline oxides' values were calculated beforehand in the DFT code, with the same PAW files. A threshold shift is the vacuum step of a blank, which is the same stack with a layer of HfO₂, less this stack's.", "check_against_measurements": "This method missed its check: for six elements, differences between mean shifts were 0.32 V off, where 0.25 was allowed and predicting no change gives 0.44. That supports a large change's direction, and not its size. The other quantities are unchecked. No measured shift was compared for Ra.", "limits": "There is no silicon channel, gate metal or fixed charge, and the layer was put at the interface by hand. The potentials have no explicit long-range electrostatics. PET-MAD's energies favour large dipoles more than r²SCAN's do, so it probably exaggerates differences between layers. The slab's free faces can set its gap. The melt's height is fixed by an assumed volume for each oxide, which the added thickness mostly repeats.", "note": "This is one small glass. Its step scatters from glass to glass by 0.6 to 1.2 V, depending on the layer, so only the mean of many is a prediction. A state's shares are as the DFT code divides it among the atoms, and another division would give other shares.", "zero_of_the_shifts": "The blank only adds HfO₂ to HfO₂, which should shift nothing, yet its vacuum step lies 0.26 ± 0.05 V from that of the stack with no layer, for an unknown cause. So the zero of these shifts is unsure by about that much, and those from the blank were mostly more negative than the measured ones.", "threshold_shift_of_all_cells_V": {"mean": -1.057, "standard_error": 0.083, "cells": 127, "mean_from_the_stack_with_no_layer": -0.793}, "r2SCAN": {"vacuum_step_hafnia_less_silica_eV": -0.075, "slab_gap_eV": 3.265, "highest_filled_state_shares": {"Si": 0.0, "O": 0.95, "Hf": 0.03, "Ra": 0.02}, "lowest_empty_state_shares": {"Si": 0.37, "O": 0.6, "Hf": 0.01, "Ra": 0.02}, "threshold_shift_V": -1.452, "largest_force_left_eV_per_angstrom": 0.092, "dopants": {"Ra": {"effective_coordination_number": 5.63, "oxygen_bond_angstrom": 2.815, "share_of_its_oxygens_on_Si": 0.35, "share_of_its_oxygens_on_Hf": 0.65}}, "Si_O_Si_bridges": 44, "oxygens_on_one_Si": 7, "O_O_bonds": 0}, "structure_from_the_learned_potentials": {"cell_angstrom": [10.5, 10.5, 30.0], "elements": "Si Si O O Si O Si O Si Si O O O O O O Si O O Si O O Si O O O O O Si O O O O Si O O Si Si O O Si O Si Si O O Si Si O O O O O O Si O O O O O O O Si O O Si O Si Si O O Si O O O Hf Hf O Hf Hf O Hf Hf O O O O O O Hf O O O O O O O O O Hf Hf O O O Hf Hf O O O Hf O O O O Hf O Hf O O Hf Hf O Hf Hf Hf Hf O O O O O Hf O Hf O O O O O Hf O O O Hf Ra O O O Ra Ra O O O O Ra Ra Ra Ra Ra O", "tags": "1010111100011110001000011011000000011001111000111010100111000110000100011122122211121221221112212221211211121222212111221211212111222211212111221111111111111111", "positions_angstrom": [[9.136, 4.979, 9.948], [3.743, 7.962, 6.102], [8.842, 8.701, 13.284], [6.683, 7.696, 7.997], [7.488, 7.848, 13.528], [1.281, 7.881, 9.409], [5.724, 8.329, 10.963], [2.686, 5.592, 9.13], [7.82, 4.75, 7.155], [2.595, 2.684, 7.432], [5.491, 1.182, 6.268], [2.388, 0.736, 11.932], [5.944, 4.556, 12.511], [4.002, 2.835, 12.474], [6.247, 9.601, 10.05], [7.615, 5.301, 8.674], [2.109, 6.927, 8.412], [10.08, 1.79, 8.268], [6.363, 6.88, 10.388], [6.416, 6.373, 8.882], [4.412, 10.348, 8.23], [3.906, 3.559, 7.751], [4.159, 0.345, 6.694], [6.387, 8.366, 12.463], [4.495, 8.996, 16.458], [9.396, 4.462, 6.992], [4.611, 1.078, 10.639], [4.165, 8.306, 11.089], [6.806, 7.455, 6.385], [1.114, 6.364, 7.28], [6.284, 1.548, 8.765], [2.072, 2.208, 8.868], [2.573, 7.153, 5.25], [4.028, 4.717, 8.872], [5.128, 5.672, 8.219], [9.665, 6.456, 9.914], [10.166, 7.966, 9.494], [6.64, 1.864, 7.199], [7.368, 5.939, 6.13], [3.39, 5.41, 12.584], [0.876, 1.259, 12.16], [10.304, 3.932, 9.611], [10.172, 8.901, 12.356], [9.496, 8.738, 6.457], [3.752, 9.564, 5.802], [1.523, 3.654, 6.758], [3.927, 1.231, 12.089], [0.509, 2.409, 9.381], [4.527, 4.234, 10.324], [0.493, 5.216, 5.062], [7.885, 6.277, 13.233], [6.892, 3.44, 6.922], [8.262, 4.595, 11.198], [9.544, 8.254, 8.018], [1.056, 6.641, 5.688], [9.754, 8.899, 10.737], [0.06, 10.46, 12.737], [0.257, 1.592, 10.706], [3.296, 7.754, 7.666], [2.926, 1.389, 6.541], [8.011, 1.134, 6.802], [0.688, 2.486, 13.126], [4.391, 4.361, 11.958], [10.473, 7.84, 5.505], [5.292, 7.533, 5.77], [9.605, 1.288, 6.774], [10.063, 10.273, 6.392], [5.39, 0.347, 9.441], [0.107, 3.94, 6.054], [7.954, 8.522, 5.915], [10.096, 2.412, 5.666], [7.548, 4.771, 12.699], [7.101, 0.426, 19.568], [0.884, 10.06, 16.616], [1.913, 4.038, 23.121], [8.632, 0.537, 24.503], [10.292, 2.331, 19.453], [4.631, 7.543, 22.927], [3.386, 0.539, 24.512], [6.047, 2.289, 23.402], [5.913, 9.359, 21.297], [6.505, 9.042, 16.733], [1.443, 4.308, 16.98], [9.883, 4.041, 22.917], [8.736, 2.356, 20.808], [9.882, 0.54, 22.92], [4.682, 2.292, 24.879], [3.383, 1.676, 20.832], [4.632, 0.543, 22.925], [0.799, 5.789, 23.402], [3.085, 5.004, 17.714], [0.85, 2.252, 21.262], [6.568, 7.769, 18.394], [9.88, 7.54, 22.918], [1.912, 7.541, 23.122], [8.392, 8.619, 20.762], [9.93, 2.292, 24.877], [7.49, 9.29, 24.926], [7.489, 5.785, 24.931], [10.026, 9.882, 17.982], [6.046, 9.289, 23.404], [7.28, 3.233, 16.516], [1.44, 1.236, 18.842], [2.239, 2.29, 24.938], [1.792, 0.51, 20.688], [8.348, 0.23, 21.041], [6.388, 5.749, 21.257], [2.24, 9.29, 24.937], [3.357, 9.645, 20.225], [3.384, 7.539, 24.514], [7.161, 0.539, 23.111], [4.632, 4.047, 22.927], [1.912, 0.539, 23.124], [10.039, 0.164, 20.034], [0.799, 2.289, 23.406], [4.377, 7.116, 20.09], [10.118, 7.45, 20.615], [1.119, 9.087, 21.362], [9.931, 9.286, 24.877], [8.635, 7.536, 24.503], [7.818, 4.21, 20.918], [7.488, 2.287, 24.926], [5.105, 0.754, 20.519], [3.005, 7.9, 21.238], [0.798, 9.288, 23.406], [6.44, 7.625, 20.342], [7.162, 4.039, 23.112], [8.542, 9.182, 16.988], [6.087, 2.309, 21.351], [1.613, 2.696, 15.931], [7.158, 7.537, 23.119], [3.384, 4.039, 24.513], [9.93, 5.787, 24.874], [8.635, 4.037, 24.502], [5.079, 1.766, 18.724], [0.082, 8.084, 18.808], [4.681, 5.79, 24.889], [1.532, 6.513, 20.889], [2.238, 5.79, 24.933], [7.033, 1.992, 18.043], [6.518, 0.558, 16.598], [9.04, 5.761, 20.435], [4.683, 9.292, 24.883], [6.044, 5.787, 23.41], [3.373, 8.448, 13.418], [8.167, 3.688, 13.668], [6.899, 7.996, 15.017], [4.562, 0.407, 13.292], [2.734, 7.6, 17.645], [0.831, 5.168, 13.25], [9.144, 1.461, 17.949], [0.146, 4.032, 18.47], [0.62, 5.661, 15.864], [7.228, 3.859, 19.111], [3.763, 4.159, 20.21], [9.92, 1.495, 15.198], [8.444, 5.521, 17.125], [6.106, 2.28, 14.506], [3.235, 0.909, 16.914], [0.816, 7.856, 12.688]]}, "structure_after_r2SCAN": {"cell_angstrom": [10.5, 10.5, 30.0], "elements": "Si Si O O Si O Si O Si Si O O O O O O Si O O Si O O Si O O O O O Si O O O O Si O O Si Si O O Si O Si Si O O Si Si O O O O O O Si O O O O O O O Si O O Si O Si Si O O Si O O O Hf Hf O Hf Hf O Hf Hf O O O O O O Hf O O O O O O O O O Hf Hf O O O Hf Hf O O O Hf O O O O Hf O Hf O O Hf Hf O Hf Hf Hf Hf O O O O O Hf O Hf O O O O O Hf O O O Hf Ra O O O Ra Ra O O O O Ra Ra Ra Ra Ra O", "tags": "1010111100011110001000011011000000011001111000111010100111000110000100011122122211121221221112212221211211121222212111221211212111222211212111221111111111111111", "positions_angstrom": [[9.18, 4.942, 9.958], [3.743, 7.962, 6.102], [8.736, 8.712, 13.231], [6.683, 7.696, 7.997], [7.433, 7.781, 13.469], [1.27, 7.881, 9.39], [5.709, 8.321, 10.926], [2.679, 5.583, 9.103], [7.82, 4.75, 7.155], [2.595, 2.684, 7.432], [5.491, 1.182, 6.268], [2.378, 0.681, 11.94], [5.967, 4.461, 12.482], [3.991, 2.792, 12.466], [6.273, 9.613, 10.051], [7.615, 5.301, 8.674], [2.109, 6.927, 8.412], [10.08, 1.79, 8.268], [6.406, 6.886, 10.376], [6.416, 6.373, 8.882], [4.412, 10.348, 8.23], [3.906, 3.559, 7.751], [4.159, 0.345, 6.694], [6.278, 8.33, 12.459], [4.498, 8.666, 16.446], [9.396, 4.462, 6.992], [4.591, 1.052, 10.644], [4.15, 8.265, 10.907], [6.806, 7.455, 6.385], [1.114, 6.364, 7.28], [6.284, 1.548, 8.765], [2.072, 2.208, 8.868], [2.573, 7.153, 5.25], [4.028, 4.717, 8.872], [5.128, 5.672, 8.219], [9.67, 6.422, 9.863], [10.157, 7.946, 9.501], [6.64, 1.864, 7.199], [7.368, 5.939, 6.13], [3.431, 5.386, 12.6], [0.862, 1.189, 12.175], [10.355, 3.909, 9.61], [10.111, 8.844, 12.357], [9.496, 8.738, 6.457], [3.752, 9.564, 5.802], [1.523, 3.654, 6.758], [3.91, 1.182, 12.114], [0.516, 2.373, 9.406], [4.504, 4.215, 10.318], [0.493, 5.216, 5.062], [7.88, 6.261, 13.053], [6.892, 3.44, 6.922], [8.269, 4.511, 11.148], [9.544, 8.254, 8.018], [1.056, 6.641, 5.688], [9.71, 8.871, 10.724], [0.046, 10.384, 12.733], [0.263, 1.518, 10.696], [3.296, 7.754, 7.666], [2.926, 1.389, 6.541], [8.011, 1.134, 6.802], [0.657, 2.413, 13.127], [4.396, 4.311, 11.969], [10.473, 7.84, 5.505], [5.292, 7.533, 5.77], [9.605, 1.288, 6.774], [10.063, 10.273, 6.392], [5.385, 0.343, 9.459], [0.107, 3.94, 6.054], [7.954, 8.522, 5.915], [10.096, 2.412, 5.666], [7.565, 4.718, 12.659], [7.133, 0.166, 19.563], [0.932, 9.713, 16.7], [1.943, 3.798, 23.127], [8.662, 0.297, 24.509], [10.318, 2.047, 19.443], [4.661, 7.303, 22.934], [3.416, 0.299, 24.519], [6.077, 2.049, 23.408], [5.947, 9.12, 21.308], [6.47, 8.817, 16.709], [1.417, 4.022, 17.083], [9.913, 3.801, 22.923], [8.758, 2.114, 20.796], [9.912, 0.3, 22.927], [4.712, 2.053, 24.885], [3.439, 1.477, 20.884], [4.662, 0.303, 22.931], [0.829, 5.549, 23.409], [3.081, 4.679, 17.774], [0.839, 1.979, 21.294], [6.638, 7.56, 18.413], [9.91, 7.3, 22.924], [1.942, 7.301, 23.129], [8.419, 8.381, 20.802], [9.96, 2.052, 24.883], [7.52, 9.05, 24.933], [7.519, 5.545, 24.938], [9.986, 9.588, 17.95], [6.076, 9.049, 23.411], [7.432, 2.964, 16.531], [1.505, 1.066, 18.87], [2.269, 2.05, 24.944], [1.869, 0.32, 20.691], [8.375, -0.01, 21.036], [6.424, 5.51, 21.275], [2.27, 9.05, 24.943], [3.412, 9.428, 20.233], [3.414, 7.3, 24.52], [7.191, 0.299, 23.117], [4.662, 3.807, 22.933], [1.942, 0.3, 23.13], [10.048, -0.108, 20.009], [0.829, 2.049, 23.412], [4.426, 6.889, 20.109], [10.143, 7.213, 20.614], [1.149, 8.874, 21.368], [9.961, 9.046, 24.883], [8.665, 7.296, 24.51], [7.838, 3.954, 20.908], [7.518, 2.047, 24.932], [5.118, 0.513, 20.499], [3.049, 7.665, 21.225], [0.828, 9.049, 23.412], [6.481, 7.398, 20.348], [7.192, 3.799, 23.118], [8.538, 8.97, 16.868], [6.144, 2.043, 21.366], [1.568, 2.489, 15.94], [7.188, 7.297, 23.125], [3.414, 3.799, 24.52], [9.96, 5.547, 24.88], [8.665, 3.797, 24.508], [5.1, 1.523, 18.73], [-0.011, 7.768, 18.778], [4.711, 5.55, 24.895], [1.557, 6.318, 20.87], [2.268, 5.55, 24.94], [7.068, 1.724, 18.01], [6.438, 0.334, 16.582], [9.026, 5.548, 20.417], [4.713, 9.052, 24.889], [6.074, 5.547, 23.416], [3.37, 8.281, 13.325], [8.228, 3.692, 13.651], [6.864, 7.817, 14.962], [4.571, 0.356, 13.296], [2.592, 7.303, 17.614], [0.784, 5.032, 13.445], [9.162, 1.161, 17.939], [-0.008, 3.761, 18.472], [0.679, 5.481, 16.048], [7.158, 3.615, 19.146], [4.146, 3.94, 20.103], [9.82, 1.337, 15.222], [8.48, 5.407, 17.335], [6.104, 2.235, 14.495], [3.264, 0.615, 16.832], [0.704, 7.753, 12.685]]}, "run_times": ["melt and quench of 2 cells with the learned potential PET-MAD, 64 runs (160 atoms): 1,939 to 7,159 s each on 4 vCPUs (AMD EPYC, Intel Xeon).", "r²SCAN relaxation, 127 runs (160 atoms): 325 to 2,593 s each on 16 vCPUs (AMD EPYC, Intel Xeon).", "HSE06 single point, 4 runs (160 atoms): 514 to 801 s each on 16 vCPUs (AMD EPYC, Intel Xeon)."]}